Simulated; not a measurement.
{"formula": "C", "space_group": "Fd-3m", "property": "point defect", "of": {"defect": "interstitial O"}, "method": {"name": "r²SCAN supercell at one k-point, searched from several starting structures in PBEsol, corrected for its size, and set against HSE06's band edges, with the energies of the states that are stable or nearly so from a larger supercell of 280 atoms", "program": "VASP 6.6.1, with our DFT code for the band edges and the permittivity, and pydefect 0.10.1 for the correction", "known_error": "This sort of defect wasn't checked systematically, but donors' levels deeper than 0.1 eV were 0.4 eV from measured ones on average, and anion vacancies' 0.6 eV; formation energies were 0.5 eV off for Schottky and Frenkel pairs, nearly all in halides, and a like calculation of neutral oxygen vacancies was 0.8 eV off; those tests had no larger supercell."}, "notes": ["Charges from 0 to −2 were calculated, in a supercell of 128 atoms whose images lie 10.1 Å apart. There, at one mean-value k-point, away from Γ, VASP relaxed six defect structures with PBEsol, and then, with r²SCAN, the best at each charge that the defect held. A relaxation stops, often at its first step in the second functional, once it is predicted to gain under 4 meV more in the first or 8 meV in the second, and that gain is counted. One that runs out of steps may have up to 50 meV left. The size correction (after Kumagai and Oba) uses a static permittivity of 5.8.", "Only its likeliest places were calculated, so a lower one may have been missed. Only the nearest neighbours are listed, so longer bonds may be left out. HSE06 often makes so wide a gap too narrow, by a few tenths of an eV or, in the widest, by over 2 eV, so levels may lie further from one edge or both than is given, and one just inside the true gap may be missed. The edges' error also passes into the formation energies of charged states, and of those with a shallow or localised carrier.", "The remaining notes are on the crystal's structure and ground state.", "A real form can lie above another if it is made at high pressure or temperature. DFT can also misrank two forms, as r²SCAN puts rutile above anatase, and hcp Co above bcc.", "The gap in r²SCAN is typically 20 to 30% too narrow, by our tests."], "caution": "Some of these results are doubtful; see the notes after them.", "structure": {"origin_choice": 2, "cell": {"a": 3.56}, "sites": [["C", "8a", 0.125, 0.125, 0.125]], "relaxed_in": "r²SCAN", "starting_structure": "a measured one from the Crystallography Open Database"}, "values": {"host_band_gap_eV": 5.3, "stable_charges": [0], "further_charges_may_be_stable": true, "transition_levels": [], "formation_energy_with_fermi_level_at_valence_band_top_eV": {"0": 9.5}, "formation_energy_with_fermi_level_in_mid_gap_eV": 9.5, "growth_for_these_energies": {"favours_the_defect": "most", "chemical_potentials_from_elements_at_0_K_eV": {"O": -2.05}, "in_equilibrium_with": ["the phases into which the crystal would decompose, in its place", "elemental C", "solid CO₂ from the Materials Project"]}}, "ground_state": {"method": "r²SCAN", "program": "our DFT code", "energy_above_hull_meV_per_atom": 113, "magnetic_order": "none"}, "notes_on_the_results": {"notes": ["Aligned by the mean electrostatic potential, HSE06's valence-band top lies 0.60 eV below r²SCAN's, and its conduction-band bottom 0.38 eV above r²SCAN's, whose gap is 4.32 eV with the supercell's settings. Unless it is said below, a deep level stays put while those edges move, so its depth changes by that edge's shift.", "With r²SCAN, VASP also relaxed the states that are stable or nearly so in a larger supercell, of 280 atoms whose images lie 12.8 Å apart, and corrected them likewise. That changed their energies by −0.13 eV at 0. The results include those changes, while the structures and any other state's energy are the first cell's. Counting from the valence-band top, the first cell alone gave no level in the gap. A still larger cell might move the formation energy by up to as much again, either way.", "The defect is neutral at every Fermi level, with no level in the gap.", "At a charge of 0, it has 2 C at 1.27 Å.", "These energies put the crystal 113 meV per atom above its competing phases of other formulas, so it is taken as level with them, which narrows the chemical potentials' range or fixes them. From its element at 0 K, whatever else that would form, it costs 2.05 eV less.", "No run was made at a positive charge, since the search stops where PBEsol shows no level of the defect's own for more holes, so such a state isn't ruled out.", "O₂ is taken as no richer than at 1000 K and 1 bar, and all else is at 0 K. No growth is in equilibrium with so unstable a crystal. Its own atoms' chemical potentials are on average 0.11 eV higher than those that are used, and one element's may be many times that, which would shift the formation energies, but not the levels.", "The functionals r²SCAN, HSE06 and DD-RSH-CAM agree that this defect stays neutral, with no donor or acceptor level. Further charges may be stable in each. These results aren't independent: each hybrid starts from r²SCAN's structures and spins and tries no other charge, and r²SCAN takes HSE06's band edges.", "Across a series of dopants between the atoms in this crystal, r²SCAN, HSE06 and DD-RSH-CAM mostly agree on the trend of the levels that all three give as values. Among 16 dopants, 144 pairs of those levels have the same charges and lie at least 5% of the gap apart in some functional, and all three put 138 of these pairs in the same order. That leaves out any level that one of them doesn't settle, on which they may agree less. On whether a dopant can turn positive, negative, both or neither anywhere in the gap, they agree for 16 of the 16 whose stable charges all three give.", "The remaining notes are on the crystal's structure and ground state.", "Another structure of this formula, a measured one (COD 1200018) in space group R-3m, whose strongest bonds, judged by their lengths, form layers, lies 113 meV per atom below the crystal."]}, "run_times": {"this_property": ["Our DFT code, r²SCAN single point (2 atoms, 9×9×9 k-mesh): 3 s on 4 vCPUs (AMD EPYC).", "Our DFT code, HSE06 single point with band energies (2 atoms, 432 k-points, bands at 2 k-points): 3 s on 16 vCPUs (Intel Xeon).", "Our DFT code, r²SCAN single point with band energies (2 atoms, 12×12×12 k-mesh, bands at 4 k-points): 2 s on 4 vCPUs (AMD EPYC).", "Our DFT code, r²SCAN DFPT Γ-point phonons, permittivity and Born charges with their ground state (2 atoms, 9×9×9 k-mesh, further k-points of its own for the field's response): 4 s on 4 vCPUs (AMD EPYC).", "pydefect, finite-size charge corrections, 2 runs: 2 s each on 4 vCPUs.", "Its runs, timed or not, include those on the perfect crystal, and any on an element, but not those behind its hull of competing phases."]}}